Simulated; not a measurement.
{"material": "amorphous Ga₀.₈Nb₀.₂O₁.₇ on monolayer MoS₂", "family": "amorphous insulators on monolayer channels", "design": {"channel": "MoS2", "host": "Ga", "guest": "Nb", "share": 0.2, "nitrogen": 0}, "what": "one cell of amorphous Ga₀.₈Nb₀.₂O₁.₇", "formula": "Ga35Nb9O75", "method": "Quenched from the melt with the learned potential PET-MAD, which also gave the vibrations, and relaxed with its cell in r²SCAN (our DFT code). The gap with vibrations is from one snapshot, so its difference from the gap at rest is noisy. A gap is at Γ. It passes over one filled level for every 20 anions, and up to as many empty ones that are spread over fewer than ten atoms. The optical permittivity is from r²SCAN in VASP.", "check_against_measurements": {"summary": "This method failed its check, against 20 barriers for holes by photoemission on MoS₂ and WS₂ of one or more layers. A change of insulator was 1.31 eV off (root mean square), where 0.5 was allowed and predicting no change gives 1.28. The values were 1.0 eV off, and the worst, one each of TiO₂ and ZnO, 2.5 eV. Three changes of channel on silica were 0.95 eV off, against 0.57. Six conduction edges by internal photoemission were from 0.4 eV too low to 1.4 eV too high. These figures are from before hydrogen was tethered to the anions in the melt. The channel's gap, which the barrier for electrons subtracts, is unchecked, as are the density, the permittivity and the bonds.", "properties": {}}, "caveats": ["By our own rule, a cell is partly crystallised if its cations' strongest Bragg peak is over half a perfect crystal's. Glassy ones have 0.15 to 0.4 of it, and some lie between.", "The hybrid's gaps of these glasses can miss those of real films by about 2 eV either way. Silica's is 9.9 eV against a measured 8.9 (Afanas'ev and Stesmans, 2000)."], "quench_ps": 14.4, "partly_crystallised": false, "density_g_cm3": 4.563, "optical_permittivity_zz": 3.404, "gap_ev": {"r2scan": 3.353, "hse06": 4.489, "dielectric_dependent_pbe0": 5.672, "dielectric_dependent_pbe0_with_vibrations": 5.417}, "cations": {"Ga": {"anions_around": 4.4, "median_bond_angstrom": 1.868}, "Nb": {"anions_around": 5.222, "median_bond_angstrom": 1.911}}, "largest_force_left_ev_angstrom": 0.024, "structure_from_learned_potential": {"lattice_angstrom": [[11.783, 0.0, 0.0], [0.0, 11.783, 0.0], [0.0, 0.0, 11.783]], "sites_fractional": [["O", 0.3653, 0.6119, 0.6676], ["O", 0.0947, 0.5231, 0.2958], ["O", 0.3756, 0.7752, 0.5046], ["O", 0.0971, 0.2232, 0.8551], ["O", 0.1255, 0.316, 0.3591], ["O", 0.5647, 0.4135, 0.1843], ["O", 0.5502, 0.8727, 0.6095], ["Nb", 0.9753, 0.1052, 0.5639], ["O", 0.3741, 0.2181, 0.8137], ["O", 0.6597, 0.8875, 0.0595], ["O", 0.8173, 0.0545, 0.8853], ["O", 0.7411, 0.2637, 0.168], ["O", 0.4229, 0.8061, 0.78], ["O", 0.9627, 0.4592, 0.5118], ["Ga", 0.2267, 0.8053, 0.5193], ["O", 0.5324, 0.4321, 0.7793], ["Ga", 0.4017, 0.7189, 0.9121], ["Ga", 0.2502, 0.061, 0.5486], ["O", 0.1248, 0.1361, 0.6071], ["Nb", 0.0182, 0.9214, 0.3719], ["O", 0.1009, 0.4232, 0.0438], ["Ga", 0.0339, 0.3494, 0.9281], ["Nb", 0.5848, 0.2613, 0.1224], ["Ga", 0.4516, 0.1122, 0.72], ["Ga", 0.354, 0.8263, 0.1812], ["O", 0.3389, 0.1784, 0.4924], ["Ga", 0.8743, 0.2098, 0.1133], ["O", 0.008, 0.2538, 0.1852], ["O", 0.2476, 0.7494, 0.8887], ["Ga", 0.9675, 0.9389, 0.0982], ["Ga", 0.2637, 0.4878, 0.0501], ["Ga", 0.1293, 0.7226, 0.9868], ["O", 0.0548, 0.7747, 0.3184], ["O", 0.9309, 0.4411, 0.8417], ["Nb", 0.7244, 0.1051, 0.4105], ["O", 0.6889, 0.4673, 0.9557], ["Ga", 0.1468, 0.6656, 0.2515], ["O", 0.2479, 0.004, 0.8763], ["O", 0.4953, 0.8064, 0.2609], ["O", 0.3053, 0.9657, 0.1377], ["Ga", 0.4103, 0.4463, 0.2408], ["O", 0.1597, 0.663, 0.521], ["Ga", 0.7846, 0.723, 0.717], ["O", 0.1083, 0.8591, 0.0563], ["O", 0.7785, 0.6428, 0.8576], ["Ga", 0.5641, 0.5291, 0.0638], ["O", 0.7141, 0.4863, 0.4122], ["O", 0.639, 0.1248, 0.0273], ["O", 0.0176, 0.9583, 0.7944], ["Ga", 0.7038, 0.0131, 0.1275], ["Ga", 0.2716, 0.2633, 0.3779], ["O", 0.8554, 0.0537, 0.1251], ["Ga", 0.2853, 0.8878, 0.7769], ["Ga", 0.6645, 0.9552, 0.673], ["O", 0.6171, 0.217, 0.4127], ["O", 0.2389, 0.1507, 0.2735], ["O", 0.6737, 0.0371, 0.2772], ["O", 0.5099, 0.309, 0.9928], ["Ga", 0.6772, 0.1242, 0.8772], ["O", 0.5097, 0.6073, 0.9251], ["O", 0.1237, 0.5476, 0.7534], ["Ga", 0.6101, 0.3389, 0.6803], ["Ga", 0.4842, 0.2653, 0.4829], ["O", 0.615, 0.6638, 0.7146], ["O", 0.0462, 0.092, 0.4083], ["O", 0.4766, 0.1714, 0.1941], ["O", 0.1867, 0.6298, 0.0997], ["Ga", 0.5754, 0.782, 0.1237], ["Ga", 0.564, 0.5159, 0.4468], ["O", 0.6989, 0.2651, 0.8117], ["O", 0.2866, 0.7338, 0.288], ["O", 0.8827, 0.8061, 0.0911], ["O", 0.2671, 0.3945, 0.1832], ["O", 0.0564, 0.9925, 0.2231], ["Nb", 0.964, 0.0904, 0.8534], ["O", 0.92, 0.1576, 0.7044], ["Ga", 0.9832, 0.5897, 0.8082], ["O", 0.4053, 0.3359, 0.3583], ["Ga", 0.1897, 0.9899, 0.024], ["O", 0.9816, 0.9396, 0.5594], ["O", 0.4503, 0.5562, 0.3461], ["Nb", 0.2206, 0.5657, 0.6316], ["O", 0.4313, 0.7838, 0.0511], ["O", 0.531, 0.4041, 0.5465], ["O", 0.8951, 0.2662, 0.965], ["Nb", 0.8099, 0.4964, 0.5351], ["O", 0.2457, 0.1517, 0.0377], ["Ga", 0.02, 0.8478, 0.6864], ["O", 0.7462, 0.4179, 0.6574], ["O", 0.4096, 0.5395, 0.1087], ["Ga", 0.1071, 0.3876, 0.2004], ["O", 0.6609, 0.6526, 0.0999], ["Ga", 0.0821, 0.145, 0.2683], ["O", 0.8706, 0.9412, 0.3641], ["O", 0.1946, 0.9411, 0.4563], ["O", 0.2953, 0.4312, 0.9093], ["O", 0.5542, 0.6666, 0.4919], ["O", 0.8614, 0.1794, 0.4682], ["O", 0.6978, 0.0296, 0.5413], ["O", 0.3424, 0.0116, 0.6691], ["Ga", 0.7916, 0.3688, 0.8876], ["Ga", 0.4352, 0.7105, 0.3724], ["Ga", 0.6258, 0.5577, 0.8336], ["Ga", 0.4263, 0.3642, 0.872], ["O", 0.0357, 0.054, 0.9993], ["Ga", 0.0943, 0.4501, 0.4365], ["O", 0.5834, 0.0427, 0.7809], ["O", 0.9516, 0.7128, 0.7122], ["Nb", 0.494, 0.7326, 0.6318], ["O", 0.1794, 0.8335, 0.6715], ["O", 0.8803, 0.5585, 0.1052], ["O", 0.7958, 0.642, 0.5799], ["Nb", 0.828, 0.6708, 0.029], ["Ga", 0.2431, 0.1687, 0.8818], ["O", 0.2153, 0.4386, 0.5377], ["O", 0.7813, 0.8742, 0.721], ["Ga", 0.3379, 0.1193, 0.1588], ["O", 0.9912, 0.6711, 0.9392], ["O", 0.5303, 0.2103, 0.6303]]}, "structure_after_r2scan": {"lattice_angstrom": [[11.583, -0.063, -0.137], [-0.063, 11.597, -0.021], [-0.137, -0.021, 12.13]], "sites_fractional": [["O", 0.3598, 0.6136, 0.6626], ["O", 0.0948, 0.5222, 0.2916], ["O", 0.371, 0.7778, 0.5035], ["O", 0.1006, 0.2217, 0.8556], ["O", 0.1275, 0.312, 0.3538], ["O", 0.5709, 0.4172, 0.1946], ["O", 0.5412, 0.881, 0.6151], ["Nb", 0.9733, 0.1103, 0.5644], ["O", 0.3866, 0.2173, 0.8216], ["O", 0.6484, 0.8914, 0.0601], ["O", 0.8178, 0.0523, 0.8844], ["O", 0.7502, 0.2694, 0.1652], ["O", 0.4195, 0.8057, 0.7818], ["O", 0.9631, 0.4587, 0.5014], ["Ga", 0.2206, 0.8052, 0.5263], ["O", 0.5381, 0.4346, 0.7792], ["Ga", 0.4007, 0.7211, 0.9122], ["Ga", 0.2468, 0.0639, 0.55], ["O", 0.1251, 0.1474, 0.604], ["Nb", 0.0126, 0.9234, 0.3737], ["O", 0.1037, 0.4228, 0.0436], ["Ga", 0.0393, 0.3493, 0.9265], ["Nb", 0.5919, 0.2698, 0.1259], ["Ga", 0.4535, 0.1109, 0.722], ["Ga", 0.353, 0.8224, 0.1775], ["O", 0.3395, 0.177, 0.4901], ["Ga", 0.8792, 0.208, 0.1071], ["O", 0.0119, 0.2527, 0.1825], ["O", 0.2434, 0.7512, 0.8914], ["Ga", 0.9662, 0.9365, 0.0981], ["Ga", 0.2666, 0.4839, 0.0529], ["Ga", 0.1292, 0.7214, 0.9905], ["O", 0.0462, 0.775, 0.3175], ["O", 0.9335, 0.4395, 0.8418], ["Nb", 0.7273, 0.0992, 0.4097], ["O", 0.7026, 0.4779, 0.9595], ["Ga", 0.1419, 0.6695, 0.2492], ["O", 0.2512, 0.0054, 0.8795], ["O", 0.4968, 0.8028, 0.2589], ["O", 0.3095, 0.9656, 0.1333], ["Ga", 0.4147, 0.4478, 0.2434], ["O", 0.1492, 0.6623, 0.5219], ["Ga", 0.7825, 0.7185, 0.713], ["O", 0.1089, 0.8586, 0.0609], ["O", 0.7768, 0.6445, 0.8525], ["Ga", 0.5625, 0.52, 0.0586], ["O", 0.7045, 0.4826, 0.4132], ["O", 0.6358, 0.1337, 0.0238], ["O", 0.0221, 0.954, 0.7987], ["Ga", 0.6967, 0.018, 0.1263], ["Ga", 0.2766, 0.2613, 0.3741], ["O", 0.8523, 0.0519, 0.1188], ["Ga", 0.2801, 0.8885, 0.7791], ["Ga", 0.6684, 0.958, 0.67], ["O", 0.617, 0.2095, 0.4191], ["O", 0.2422, 0.1455, 0.2728], ["O", 0.6735, 0.0436, 0.272], ["O", 0.5215, 0.3429, 0.0008], ["Ga", 0.6778, 0.1248, 0.8797], ["O", 0.5045, 0.602, 0.9228], ["O", 0.1244, 0.5391, 0.748], ["Ga", 0.6116, 0.3393, 0.6806], ["Ga", 0.4863, 0.2625, 0.4865], ["O", 0.6116, 0.6665, 0.7137], ["O", 0.046, 0.0929, 0.4096], ["O", 0.481, 0.1767, 0.1889], ["O", 0.1877, 0.631, 0.1034], ["Ga", 0.5761, 0.7771, 0.1258], ["Ga", 0.556, 0.5178, 0.4535], ["O", 0.6977, 0.2677, 0.8159], ["O", 0.2835, 0.7394, 0.2876], ["O", 0.8785, 0.8012, 0.0845], ["O", 0.2701, 0.3909, 0.1845], ["O", 0.0469, 0.9922, 0.2279], ["Nb", 0.9668, 0.088, 0.8537], ["O", 0.9208, 0.1493, 0.7048], ["Ga", 0.9877, 0.5884, 0.8064], ["O", 0.4126, 0.3347, 0.3585], ["Ga", 0.1917, 0.9906, 0.0215], ["O", 0.9797, 0.9434, 0.5614], ["O", 0.4432, 0.559, 0.3505], ["Nb", 0.2135, 0.5614, 0.6257], ["O", 0.429, 0.7776, 0.0523], ["O", 0.5247, 0.4052, 0.5521], ["O", 0.8987, 0.2654, 0.9645], ["Nb", 0.8084, 0.4895, 0.5298], ["O", 0.2498, 0.1556, 0.0374], ["Ga", 0.0112, 0.8505, 0.6858], ["O", 0.7536, 0.4017, 0.6457], ["O", 0.4122, 0.5393, 0.1117], ["Ga", 0.1079, 0.3886, 0.1965], ["O", 0.6621, 0.6488, 0.0951], ["Ga", 0.0819, 0.1468, 0.274], ["O", 0.8616, 0.9472, 0.3707], ["O", 0.189, 0.9407, 0.4611], ["O", 0.295, 0.4203, 0.9166], ["O", 0.5515, 0.6711, 0.4968], ["O", 0.8612, 0.1856, 0.468], ["O", 0.7038, 0.0216, 0.5373], ["O", 0.3352, 0.0154, 0.6731], ["Ga", 0.794, 0.3704, 0.8915], ["Ga", 0.432, 0.7168, 0.3739], ["Ga", 0.6273, 0.5646, 0.8364], ["Ga", 0.4331, 0.3695, 0.8738], ["O", 0.0356, 0.0528, 0.9997], ["Ga", 0.0937, 0.447, 0.4276], ["O", 0.5879, 0.0406, 0.7799], ["O", 0.9514, 0.7086, 0.7119], ["Nb", 0.4883, 0.7355, 0.6325], ["O", 0.1748, 0.8324, 0.6729], ["O", 0.89, 0.5546, 0.1059], ["O", 0.7914, 0.6345, 0.5811], ["Nb", 0.8284, 0.6599, 0.026], ["Ga", 0.2512, 0.1726, 0.8867], ["O", 0.2142, 0.4348, 0.5314], ["O", 0.7883, 0.8731, 0.712], ["Ga", 0.3387, 0.1211, 0.1593], ["O", 0.9917, 0.6661, 0.9369], ["O", 0.5321, 0.2069, 0.6316]]}, "run_times": ["r²SCAN and HSE06 on the channel in our DFT code, 2 runs (3 to 12 atoms): 8 to 30 s each on 16 vCPUs (AMD EPYC, Intel Xeon).", "melt, quench and vibrations of the glass with PET-MAD, 6 runs (119 atoms): 2,538 to 2,994 s each on 4 vCPUs (AMD EPYC).", "r²SCAN relaxation of the glass in our DFT code, 6 runs (119 atoms): 226 to 784 s each on 16 vCPUs (AMD EPYC).", "levels of the glass in our DFT code, once with HSE06 and twice with dielectric-dependent PBE0, 6 runs (119 atoms): 378 to 863 s each on 16 vCPUs (AMD EPYC, Intel Xeon).", "melt and quench of the film with PET-MAD, 16 runs (147 atoms): 2,465 to 3,676 s each on 4 vCPUs (AMD EPYC).", "relaxation of the sheet on the film with PET-MAD and D3, 16 runs (183 atoms): 520 to 2,591 s each on 4 vCPUs (AMD EPYC).", "r²SCAN+rVV10 relaxation of the stack in our DFT code, 16 runs (183 atoms): 68 to 281 s each on 16 vCPUs (AMD EPYC, Intel Xeon)."]}